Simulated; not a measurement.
{"formula": "C18H18ClNOS", "space_group": "P-1", "property": "band gap", "method": {"name": "HSE06, without phonons or spin–orbit coupling, but for the values that name the coupling", "program": "dft", "known_error": ""}, "notes": ["Coordinates of k are in the reciprocal axes of the conventional cell."], "structure": {"cell": {"a": 6.149, "b": 8.078, "c": 16.432, "alpha": 76.35, "beta": 84.17, "gamma": 78.36}, "sites": [["C", "2i", 0.0082, 0.2754, 0.4142], ["C", "2i", 0.0529, 0.652, 0.802], ["C", "2i", 0.0802, 0.9794, 0.6274], ["C", "2i", 0.0783, 0.6923, 0.9425], ["C", "2i", 0.1471, 0.2311, 0.0575], ["C", "2i", 0.1741, 0.6328, 0.8718], ["C", "2i", 0.1698, 0.2676, 0.1978], ["C", "2i", 0.1861, 0.3247, 0.3611], ["C", "2i", 0.2117, 0.6793, 0.016], ["C", "2i", 0.2705, 0.2109, 0.1264], ["C", "2i", 0.2725, 0.4633, 0.383], ["C", "2i", 0.267, 0.2882, 0.6981], ["C", "2i", 0.3063, 0.8485, 0.5199], ["C", "2i", 0.3209, 0.2172, 0.7807], ["C", "2i", 0.3692, 0.6366, 0.2384], ["C", "2i", 0.4177, 0.5669, 0.3221], ["C", "2i", 0.4022, 0.392, 0.6463], ["C", "2i", 0.4966, 0.7481, 0.1871], ["H", "2i", 0.0463, 0.6432, 0.5408], ["H", "2i", 0.0804, 0.1047, 0.5837], ["H", "2i", 0.0765, 0.017, 0.3355], ["H", "2i", 0.1333, 0.6064, 0.7475], ["H", "2i", 0.197, 0.8067, 0.0303], ["H", "2i", 0.1213, 0.2627, 0.6749], ["H", "2i", 0.2179, 0.9546, 0.6683], ["H", "2i", 0.2262, 0.1858, 0.0026], ["H", "2i", 0.2282, 0.6072, 0.2135], ["H", "2i", 0.1518, 0.594, 0.0722], ["H", "2i", 0.2901, 0.9738, 0.4754], ["H", "2i", 0.3488, 0.5732, 0.8699], ["H", "2i", 0.3217, 0.745, 0.4864], ["H", "2i", 0.3874, 0.6294, 1.0034], ["H", "2i", 0.3675, 0.4425, 0.5808], ["H", "2i", 0.445, 0.1505, 0.1255], ["H", "2i", 0.4558, 0.8306, 0.5541], ["H", "2i", 0.4559, 0.8068, 0.1229], ["O", "2i", 0.2328, 0.4985, 0.4531], ["N", "2i", 0.1124, 0.8465, 0.5789], ["S", "2i", 0.3379, 0.2218, 0.2846], ["Cl", "2i", 0.1586, 0.0791, 0.8438]], "relaxed_in": "r²SCAN+rVV10", "starting_structure": "a measured one from the Crystallography Open Database"}, "values": {"band_gap_eV": 3.15, "gap_type": "direct", "valence_top_at": "zone-boundary point k = (0.5, 0.5, 0)", "conduction_bottom_at": "zone-boundary point k = (0.5, 0.5, 0)", "least_direct_gap_eV": 3.15, "band_gap_with_spin_orbit_eV": 3.15}, "ground_state": {"method": "r²SCAN+rVV10", "program": "dft", "energy_above_hull_meV_per_atom": 209, "band_gap_eV": 2.39, "magnetic_order": "none"}, "notes_on_the_results": {"notes": ["The valence bands are as high at a point near k = (−0.33, 0.4, 0.07), to within 0.01 eV.", "Spin–orbit coupling doesn't change the gap in r²SCAN on this structure, and so is taken not to change HSE06's.", "The remaining notes are on the crystal's structure and ground state.", "Its volume ends 8% smaller than in the measured structure from which it began. The calculation leaves out thermal and zero-point expansion."]}, "run_times": {"this_property": ["HSE06 single point with band energies (80 atoms, 12 k-points, bands at 7 k-points): 87 s on 32 vCPUs (Intel Xeon).", "r²SCAN single point, 2 runs (80 atoms): 20 s (18 k-points) and 46 s (48 k-points) on 16 vCPUs (Intel Xeon).", "r²SCAN single point with band energies, 2 runs (80 atoms, 18 k-points): 37 s (bands at 45 k-points) and 48 s (bands at 58 k-points) on 16 vCPUs (Intel Xeon).", "r²SCAN+SOC single point with band energies (80 atoms, 18 k-points, with a search for the band edges over many further k-points): 52 s on 16 vCPUs (Intel Xeon).", "Together these used 1.7 vCPU-hours.", "Of these, the runs added for a study of the band edges with spin–orbit coupling (methods run: r²SCAN, r²SCAN+SOC) used 54 vCPU-minutes.", "A calculation may also rest on runs that weren't added for it."]}}